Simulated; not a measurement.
{"material": "Ti on AlGaSb₂(001)", "family": "semiconductors under one contact", "design": {"semiconductor": "AlGaSb2", "face": "(001)", "contact": "Ti"}, "name": "Ti on AlGaSb₂(001)", "semiconductor": "AlGaSb2", "semiconductor_face": "(001)", "contact": "Ti", "contact_structure": "hcp", "contact_space_group": "P6_3/mmc", "spin": "none, so any magnetic order is left out", "terminating_element": null, "segregated_element": null, "method": "Periodic cells of alternating semiconductor and contact, each with two interfaces and its own orientation of the contact, which takes the strain. The learned potential PET-MAD chose each cell's endings and arrangement. Our DFT code then relaxed all but the semiconductor's middle in r²SCAN (PAW, 480 eV). A barrier joins r²SCAN's Fermi level to the bulk's HSE06 band edges through the electrostatic potential in that middle, with spin–orbit coupling in the valence edge. It and the interface energy are means of the cell's two interfaces. The interface energy is against the bulk semiconductor and the strained contact, whose strain energy is the learned potential's, at the chemical potentials given, which are in the middle of any range that is left free, and against the pure element for any added atoms. That with no reservoir has each cell at the potentials that favour it least, of those that the two crystals allow with the difference between the two mixed elements held as given. A relaxation has settled once its forces are under 0.12 eV/Å and the next step promises under 0.03 eV, or once they are under 0.35 eV/Å and two steps have gained under 0.03 eV.", "check_against_measurements": {"summary": "The calculated electron barriers were compared with 84 published values, for cleanly laid metals and a few silicides on 16 semiconductors, and their difference between two semiconductors under one contact was 0.42 eV off (root mean square), or 0.38 eV without two partly finished cases. Diamond, SiC, GaN and ZnO were then set aside, as their barriers had been 0.6 to 1.2 eV off in separate checks of changing the contact, and on the other eleven it was 0.30 eV off, against 0.58 eV for predicting none, with barriers that were 0.16 eV too low on average, and nearly 0.4 eV on ZnS, ZnTe and CdTe. The difference between two contacts on one III–V crystal was worse than predicting none, and so was that between two nitrides or other such compounds on Si or Ge. On Ge, counting a later comparison, six of the seven contacts that were calculated under 0.35 eV measure 0.49 to 0.60. The ordered alloys, InAs, GaSb, AlSb, AlP, BP, BAs, BeTe, CdSe, the polar faces of CdS, compound contacts on any of these but Si and Ge, hole barriers, interface energies and the effect of changing the face are unchecked.", "properties": {"electron barrier": {"bar": "missed, with an error in a change of 0.42 eV, against a bar of 0.40 and 1.50 for predicting no change, once two partly finished cases are counted", "least_change_taken_as_resolved": "0.45 eV"}}, "failed": {"a barrier's change between two contacts on one III–V crystal": "an error in a change of 0.22 eV, against a bar of 0.40 and 0.17 for predicting no change", "a barrier's change between two nitrides or other such compounds on Si or Ge": "an error in a change of 0.36 eV, against a bar of 0.40 and 0.26 for predicting no change"}}, "notes": ["every interface is clean and at 0 K; the search lets the outer 3 to 4 Å of each crystal mix, which for a reactive metal can take up most or all of the contact, as that may be only 11 Å thick", "the search is short and can miss the lowest arrangement, and the barriers have no image lowering or band bending", "the k-mesh is shifted to leave out the zone's centre, so states at a band's very edge aren't sampled; a negative barrier means that the Fermi level lies in the band, and its size is rough", "VASP supplied the band edges' small steps from the k-mesh to the true extrema, and the spin–orbit shift", "the two mixed elements' chemical potentials differ as the energies of formation of AlSb and GaSb do, or as nearly as the contact allows", "AlGaSb₂ is an ordered crystal, which stands for the alloy with equal parts", "a parent compound's calculated gap is 0.2 to 0.4 eV too narrow, so this crystal's is probably narrower than the real alloy's"], "caution": "Some of these results are doubtful; see the notes after them.", "electron_barrier_eV": 0.38, "hole_barrier_eV": 0.47, "hse06_band_gap_eV": 0.85, "interface_energy_J_per_m2": -0.03, "interface_energy_with_no_reservoir_J_per_m2": 0.07, "values_are": "means over the cells", "cells_without_a_result": 0, "barrier_standard_error_eV": 0.08, "barrier_standard_error_is": "from these cells' scatter", "chemical_potentials_against_the_elements_eV": {"Al": -0.3, "Ga": -0.23, "Sb": -0.23, "Ti": 0.0}, "cells": [{"contact_face": "(10-10)", "contact_strains_percent": [5.0, -0.4], "area_angstrom2": 57.0, "formula": "Al12Ga11Sb27Ti47", "electron_barrier_eV": 0.24, "hole_barrier_eV": 0.61, "interface_energy_J_per_m2": -0.08, "rough_electron_barriers_at_the_semiconductors_upper_and_lower_faces_from_the_field_in_its_middle_eV": [0.32, 0.16], "k_mesh": [4, 4, 1], "largest_force_eV_per_angstrom": 0.051, "relaxation_settled": true, "thickest_mixed_layer_angstrom": 2.3, "contact_atoms": 47, "contact_atoms_over_3.6_angstrom_from_the_semiconductors": 24, "structure_from_the_learned_potential": {"lattice_angstrom": [[4.358, 4.358, 0.0], [-8.716, 4.358, 0.0], [-4.578, 0.018, 39.129]], "species": ["Ti", "Ti", "Ti", "Ti", "Ti", "Ti", "Ti", "Ti", "Ti", "Ti", "Ti", "Ti", "Ti", "Sb", "Ti", "Sb", "Al", "Sb", "Al", "Ti", "Ti", "Al", "Sb", "Sb", "Sb", "Ga", "Ga", "Ga", "Sb", "Sb", "Sb", "Al", "Al", "Al", "Sb", "Sb", "Sb", "Ga", "Ga", "Ga", "Sb", "Sb", "Sb", "Al", "Al", "Al", "Sb", "Sb", "Sb", "Ga", "Ga", "Ga", "Sb", "Sb", "Sb", "Al", "Al", "Al", "Sb", "Sb", "Sb", "Ga", "Ti", "Sb", "Ga", "Ti", "Ti", "Sb", "Sb", "Ti", "Ti", "Ti", "Ti", "Ti", "Ti", "Ti", "Ti", "Ti", "Ti", "Ti", "Ti", "Ti", "Ti", "Ti", "Ti", "Ti", "Ti", "Ti", "Ti", "Ti", "Ti", "Ti", "Ti", "Ti", "Ti", "Ti", "Ti"], "cartesian_positions_angstrom": [[-4.744, 2.614, -16.484], [2.955, 3.612, -16.423], [0.675, 1.518, -16.316], [-2.53, 4.712, -16.312], [-1.999, 2.013, -15.775], [0.263, 4.294, -15.767], [-5.183, 5.387, -15.588], [-3.012, 7.55, -15.585], [-3.78, 3.543, -14.001], [-1.6, 5.762, -13.856], [1.79, 2.478, -13.836], [3.877, 4.608, -13.819], [-0.914, 3.022, -13.436], [1.128, 5.242, -13.303], [-4.264, 6.354, -12.921], [-6.406, 4.119, -12.982], [0.523, 1.56, -11.618], [-2.68, 4.383, -11.618], [2.683, 3.544, -11.345], [-2.088, 1.863, -10.999], [0.025, 4.226, -10.926], [-2.043, 6.815, -10.706], [-4.392, 6.634, -9.418], [-4.195, 2.216, -9.226], [-0.174, 2.125, -9.051], [-4.367, 4.479, -7.736], [0.009, -0.097, -7.652], [-0.001, 4.426, -7.659], [-6.537, 4.358, -6.152], [2.179, 4.358, -6.152], [-2.179, 4.358, -6.152], [-2.179, 6.537, -4.608], [-6.537, 6.537, -4.608], [-2.179, 2.179, -4.608], [-4.358, 2.179, -3.064], [-4.358, 6.537, -3.064], [0.0, 2.179, -3.064], [-4.358, 4.358, -1.532], [0.0, 0.0, -1.532], [0.0, 4.358, -1.532], [-6.537, 4.358, 0.0], [2.179, 4.358, 0.0], [-2.179, 4.358, 0.0], [-2.179, 6.537, 1.544], [-6.537, 6.537, 1.544], [-2.179, 2.179, 1.544], [-4.358, 2.179, 3.088], [-4.358, 6.537, 3.088], [0.0, 2.179, 3.088], [-4.358, 4.358, 4.62], [0.0, 0.0, 4.62], [0.0, 4.358, 4.62], [-6.537, 4.358, 6.152], [2.179, 4.358, 6.152], [-2.179, 4.358, 6.152], [-2.286, 6.524, 7.738], [-6.507, 6.533, 7.677], [-2.096, 2.193, 7.636], [0.036, 1.951, 9.162], [-4.347, 2.353, 9.2], [-4.438, 6.427, 9.427], [0.076, 4.222, 10.395], [-2.148, 5.956, 10.936], [2.617, 4.71, 11.172], [-4.717, 4.21, 11.223], [-4.505, 7.154, 12.323], [-3.673, 1.966, 12.366], [-6.888, 5.24, 12.763], [-1.314, 4.035, 12.799], [-1.738, 6.926, 13.423], [-0.811, 1.38, 13.581], [1.499, 3.619, 13.595], [-3.868, 4.848, 13.594], [-3.804, 8.057, 15.105], [-2.742, 2.643, 15.174], [-5.896, 6.014, 15.32], [-0.443, 4.917, 15.314], [2.344, 4.428, 16.033], [-5.295, 3.336, 16.017], [0.098, 2.187, 16.056], [-3.141, 5.49, 16.081], [0.622, 5.992, 17.735], [-7.062, 4.834, 17.749], [-1.599, 3.755, 17.766], [-4.812, 7.096, 17.727], [-0.988, 1.117, 18.562], [-4.28, 4.399, 18.486], [1.187, 3.278, 18.489], [-2.038, 6.544, 18.482], [-2.73, 2.643, 20.271], [-5.985, 5.926, 20.249], [-0.528, 4.806, 20.264], [-3.816, 8.073, 20.243], [0.079, 2.121, 21.035], [-3.192, 5.401, 20.934], [2.214, 4.356, 21.026], [-5.405, 3.242, 20.967]]}, "structure_relaxed_in_r2scan": {"lattice_angstrom": [[4.358, 4.358, 0.0], [-8.716, 4.358, 0.0], [-4.575, 0.001, 39.202]], "species": ["Ti", "Ti", "Ti", "Ti", "Ti", "Ti", "Ti", "Ti", "Ti", "Ti", "Ti", "Ti", "Ti", "Sb", "Ti", "Sb", "Al", "Sb", "Al", "Ti", "Ti", "Al", "Sb", "Sb", "Sb", "Ga", "Ga", "Ga", "Sb", "Sb", "Sb", "Al", "Al", "Al", "Sb", "Sb", "Sb", "Ga", "Ga", "Ga", "Sb", "Sb", "Sb", "Al", "Al", "Al", "Sb", "Sb", "Sb", "Ga", "Ga", "Ga", "Sb", "Sb", "Sb", "Al", "Al", "Al", "Sb", "Sb", "Sb", "Ga", "Ti", "Sb", "Ga", "Ti", "Ti", "Sb", "Sb", "Ti", "Ti", "Ti", "Ti", "Ti", "Ti", "Ti", "Ti", "Ti", "Ti", "Ti", "Ti", "Ti", "Ti", "Ti", "Ti", "Ti", "Ti", "Ti", "Ti", "Ti", "Ti", "Ti", "Ti", "Ti", "Ti", "Ti", "Ti"], "cartesian_positions_angstrom": [[-4.661, 2.727, -16.566], [3.036, 3.685, -16.444], [0.703, 1.584, -16.382], [-2.553, 4.799, -16.299], [-1.964, 2.091, -15.77], [0.26, 4.371, -15.778], [-5.228, 5.417, -15.628], [-2.928, 7.626, -15.556], [-3.892, 3.486, -14.048], [-1.542, 5.773, -13.854], [1.742, 2.417, -13.855], [3.868, 4.643, -13.846], [-0.902, 3.064, -13.46], [1.148, 5.234, -13.316], [-4.256, 6.328, -13.215], [-6.427, 4.107, -12.883], [0.487, 1.594, -11.622], [-2.707, 4.422, -11.678], [2.72, 3.536, -11.391], [-2.143, 1.886, -11.012], [0.028, 4.191, -10.972], [-2.147, 6.839, -10.647], [-4.492, 6.61, -9.382], [-4.255, 2.206, -9.232], [-0.281, 2.087, -9.041], [-4.364, 4.453, -7.719], [0.014, -0.133, -7.63], [-0.002, 4.395, -7.68], [-6.537, 4.358, -6.152], [2.179, 4.358, -6.152], [-2.179, 4.358, -6.152], [-2.179, 6.537, -4.608], [-6.537, 6.537, -4.608], [-2.179, 2.179, -4.608], [-4.358, 2.179, -3.064], [-4.358, 6.537, -3.064], [0.0, 2.179, -3.064], [-4.358, 4.358, -1.532], [0.0, 0.0, -1.532], [0.0, 4.358, -1.532], [-6.537, 4.358, 0.0], [2.179, 4.358, 0.0], [-2.179, 4.358, 0.0], [-2.179, 6.537, 1.544], [-6.537, 6.537, 1.544], [-2.179, 2.179, 1.544], [-4.358, 2.179, 3.088], [-4.358, 6.537, 3.088], [0.0, 2.179, 3.088], [-4.358, 4.358, 4.62], [0.0, 0.0, 4.62], [0.0, 4.358, 4.62], [-6.537, 4.358, 6.152], [2.179, 4.358, 6.152], [-2.179, 4.358, 6.152], [-2.266, 6.517, 7.743], [-6.522, 6.545, 7.677], [-2.091, 2.193, 7.664], [0.047, 1.92, 9.189], [-4.358, 2.32, 9.245], [-4.428, 6.449, 9.379], [0.055, 4.195, 10.4], [-2.23, 5.894, 10.978], [2.592, 4.654, 11.188], [-4.695, 4.254, 11.215], [-4.409, 7.185, 12.296], [-3.654, 1.999, 12.301], [-6.892, 5.252, 12.701], [-1.309, 3.995, 12.809], [-1.744, 6.948, 13.428], [-0.795, 1.356, 13.632], [1.529, 3.63, 13.63], [-3.868, 4.849, 13.575], [-3.829, 7.963, 15.078], [-2.827, 2.597, 15.14], [-5.984, 5.916, 15.313], [-0.522, 4.843, 15.341], [2.272, 4.337, 16.067], [-5.386, 3.257, 16.063], [0.014, 2.097, 16.127], [-3.221, 5.361, 16.124], [0.616, 5.975, 17.778], [-7.081, 4.816, 17.775], [-1.634, 3.745, 17.793], [-4.855, 7.078, 17.754], [-1.03, 1.089, 18.592], [-4.353, 4.354, 18.55], [1.137, 3.23, 18.534], [-2.094, 6.474, 18.514], [-2.693, 2.675, 20.31], [-5.956, 5.971, 20.297], [-0.507, 4.838, 20.287], [-3.79, 8.093, 20.242], [0.102, 2.119, 21.067], [-3.194, 5.388, 20.984], [2.207, 4.363, 21.038], [-5.445, 3.248, 21.004]]}}, {"contact_face": "(0001)", "contact_strains_percent": [2.9, -1.0], "area_angstrom2": 114.0, "formula": "Al24Ga25Sb54Ti92", "electron_barrier_eV": 0.61, "hole_barrier_eV": 0.24, "interface_energy_J_per_m2": 0.01, "rough_electron_barriers_at_the_semiconductors_upper_and_lower_faces_from_the_field_in_its_middle_eV": [0.67, 0.56], "k_mesh": [4, 2, 1], "largest_force_eV_per_angstrom": 0.216, "relaxation_settled": true, "thickest_mixed_layer_angstrom": 1.0, "contact_atoms": 92, "contact_atoms_over_3.6_angstrom_from_the_semiconductors": 47, "structure_from_the_learned_potential": {"lattice_angstrom": [[-8.716, 0.0, 0.0], [-4.358, -13.075, 0.0], [3.241, -2.887, 39.5]], "species": ["Ti", "Ti", "Ti", "Ti", "Ti", "Ti", "Ti", "Ti", "Ti", "Ti", "Ti", "Ti", "Ti", "Ti", "Ti", "Ga", "Ti", "Ti", "Sb", "Sb", "Sb", "Sb", "Al", "Ti", "Ti", "Sb", "Sb", "Ti", "Ti", "Ti", "Al", "Al", "Al", "Al", "Al", "Sb", "Sb", "Sb", "Sb", "Sb", "Sb", "Ga", "Ga", "Ga", "Ga", "Ga", "Ga", "Sb", "Sb", "Sb", "Sb", "Sb", "Sb", "Al", "Al", "Al", "Al", "Al", "Al", "Sb", "Sb", "Sb", "Sb", "Sb", "Sb", "Ga", "Ga", "Ga", "Ga", "Ga", "Ga", "Sb", "Sb", "Sb", "Sb", "Sb", "Sb", "Al", "Al", "Al", "Al", "Al", "Al", "Sb", "Sb", "Sb", "Sb", "Sb", "Sb", "Ga", "Ga", "Ga", "Ga", "Ga", "Ga", "Sb", "Sb", "Sb", "Sb", "Sb", "Sb", "Al", "Al", "Al", "Al", "Al", "Al", "Sb", "Sb", "Sb", "Sb", "Sb", "Sb", "Ga", "Ga", "Ga", "Ga", "Ga", "Ga", "Sb", "Ti", "Ti", "Sb", "Ti", "Ti", "Ti", "Ti", "Sb", "Sb", "Ti", "Ti", "Sb", "Ti", "Ti", "Sb", "Ti", "Ti", "Ti", "Ti", "Ti", "Ti", "Ti", "Ti", "Ti", "Ti", "Ti", "Ti", "Ti", "Ti", "Ti", "Ti", "Ti", "Ti", "Ti", "Ti", "Ti", "Ti", "Ti", "Ti", "Ti", "Ti", "Ti", "Ti", "Ti", "Ti", "Ti", "Ti", "Ti", "Ti", "Ti", "Ti", "Ti", "Ti", "Ti", "Ti", "Ti", "Ti", "Ti", "Ti", "Ti", "Ti", "Ti", "Ti", "Ti", "Ti", "Ti", "Ti", "Ti", "Ti", "Ti", "Ti", "Ti", "Ti", "Ti", "Ti"], "cartesian_positions_angstrom": [[-4.046, -9.873, -14.971], [-8.366, -7.184, -14.926], [-6.829, -4.636, -14.865], [-9.736, -4.632, -14.884], [-11.256, -12.164, -14.932], [-9.694, -9.858, -14.863], [-5.386, -7.201, -14.884], [-5.353, -12.456, -14.849], [-2.511, -7.064, -14.864], [-8.447, -12.519, -14.726], [-5.349, -2.052, -14.71], [-8.178, -1.781, -14.685], [-2.467, -1.986, -14.697], [-3.951, -4.576, -14.621], [-6.903, -9.908, -14.61], [-8.335, -3.722, -12.785], [-11.208, -8.807, -12.699], [-6.937, -6.281, -12.61], [-5.173, -8.824, -12.589], [-6.395, -0.468, -12.581], [-8.496, -8.659, -12.51], [-6.81, -12.114, -12.451], [-0.816, -1.226, -12.467], [-9.818, -6.233, -12.495], [-3.972, -11.452, -12.442], [-2.416, -3.941, -12.255], [-5.584, -3.87, -12.279], [-9.373, -11.194, -12.218], [-3.84, -1.608, -12.148], [-4.1, -6.349, -12.091], [-6.716, -10.163, -10.418], [-11.158, -10.157, -10.387], [-10.922, -7.548, -10.363], [-6.349, -7.602, -10.296], [-2.029, -1.961, -10.162], [-8.636, -6.373, -9.488], [-4.535, -2.069, -9.315], [-8.287, -2.213, -9.347], [-8.928, -10.974, -9.174], [-4.555, -11.094, -9.142], [-4.262, -6.492, -9.096], [-8.729, -8.646, -7.789], [-8.715, -4.286, -7.743], [-4.353, -8.805, -7.681], [-4.359, -4.22, -7.695], [-4.365, -0.048, -7.645], [0.009, -0.205, -7.666], [-10.896, -8.716, -6.152], [-2.179, -4.358, -6.152], [-6.537, -8.716, -6.152], [-6.537, -4.358, -6.152], [-6.537, 0.0, -6.152], [-2.179, 0.0, -6.152], [-10.896, -10.896, -4.608], [-2.179, -6.537, -4.608], [-6.537, -10.896, -4.608], [-6.537, -6.537, -4.608], [-6.537, -2.179, -4.608], [-2.179, -2.179, -4.608], [-8.716, -10.896, -3.064], [-8.716, -6.537, -3.064], [-4.358, -10.896, -3.064], [-4.358, -6.537, -3.064], [-4.358, -2.179, -3.064], [-8.716, -2.179, -3.064], [-8.716, -8.716, -1.532], [-8.716, -4.358, -1.532], [-4.358, -8.716, -1.532], [-4.358, -4.358, -1.532], [-4.358, 0.0, -1.532], [0.0, 0.0, -1.532], [-10.896, -8.716, 0.0], [-2.179, -4.358, 0.0], [-6.537, -8.716, 0.0], [-6.537, -4.358, 0.0], [-6.537, 0.0, 0.0], [-2.179, 0.0, 0.0], [-10.896, -10.896, 1.544], [-2.179, -6.537, 1.544], [-6.537, -10.896, 1.544], [-6.537, -6.537, 1.544], [-6.537, -2.179, 1.544], [-2.179, -2.179, 1.544], [-8.716, -10.896, 3.088], [-8.716, -6.537, 3.088], [-4.358, -10.896, 3.088], [-4.358, -6.537, 3.088], [-4.358, -2.179, 3.088], [-8.716, -2.179, 3.088], [-8.716, -8.716, 4.62], [-8.716, -4.358, 4.62], [-4.358, -8.716, 4.62], [-4.358, -4.358, 4.62], [-4.358, 0.0, 4.62], [0.0, 0.0, 4.62], [-10.896, -8.716, 6.152], [-2.179, -4.358, 6.152], [-6.537, -8.716, 6.152], [-6.537, -4.358, 6.152], [-6.537, 0.0, 6.152], [-2.179, 0.0, 6.152], [-10.828, -10.909, 7.812], [-2.142, -6.545, 7.791], [-6.509, -10.903, 7.722], [-6.533, -6.536, 7.719], [-6.578, -2.148, 7.531], [-2.279, -2.201, 7.629], [-8.722, -2.214, 8.97], [-4.523, -2.096, 9.084], [-8.647, -6.564, 9.321], [-8.604, -10.903, 9.366], [-4.389, -6.529, 9.356], [-4.365, -10.987, 9.394], [-0.958, -0.353, 10.58], [-8.277, -4.254, 10.721], [-7.849, -8.706, 10.822], [-5.077, -8.816, 10.83], [-4.834, -4.118, 10.797], [-3.771, -0.108, 10.808], [-2.187, -3.251, 11.235], [-4.902, -6.414, 12.354], [-4.715, -11.589, 12.513], [-10.684, -11.5, 12.875], [-6.518, -3.829, 12.899], [-2.244, -1.023, 12.962], [-6.323, -8.84, 13.048], [-5.218, -1.174, 12.991], [-8.132, -1.506, 13.019], [-2.234, -6.554, 13.048], [-3.496, -9.108, 13.174], [-9.227, -9.107, 13.259], [-7.456, -6.312, 13.411], [-9.366, -4.163, 13.318], [-3.724, -3.956, 13.337], [-7.283, -11.341, 13.397], [-12.19, -12.696, 15.201], [-5.087, -10.184, 15.285], [-9.268, -12.532, 15.228], [-5.303, -4.977, 15.314], [-9.426, -7.337, 15.37], [-6.494, -2.286, 15.326], [-3.661, -2.081, 15.326], [-3.677, -7.422, 15.402], [-0.818, -2.284, 15.435], [-10.834, -10.0, 15.455], [-2.186, -4.85, 15.546], [-6.392, -12.808, 15.572], [-6.442, -7.647, 15.635], [-8.04, -4.742, 15.692], [-7.973, -9.914, 15.666], [-7.966, -6.584, 17.781], [-10.86, -6.534, 17.745], [-9.438, -9.052, 17.812], [-5.054, -6.451, 17.75], [-3.659, -9.091, 17.708], [-10.819, -11.744, 17.605], [-6.43, -9.196, 17.85], [-4.953, -11.757, 17.665], [-8.022, -1.284, 17.604], [-7.959, -11.773, 17.716], [-2.189, -1.375, 17.774], [-9.472, -3.873, 17.875], [-5.098, -1.196, 17.642], [-3.71, -3.874, 17.676], [-6.503, -3.835, 17.768], [-7.962, -4.883, 20.121], [-2.202, -4.823, 20.102], [-9.421, -7.44, 20.12], [-5.052, -4.82, 20.094], [-3.619, -7.476, 20.056], [-10.888, -10.089, 20.027], [-6.501, -7.434, 20.105], [-5.021, -10.134, 20.04], [-12.302, -12.74, 20.03], [-7.997, -10.096, 20.072], [-6.513, -12.656, 20.03], [-9.396, -2.218, 20.1], [-9.404, -12.679, 20.003], [-3.64, -2.267, 20.0], [-6.566, -2.235, 20.031], [-7.996, -6.533, 22.49], [-10.854, -6.516, 22.459], [-9.44, -9.095, 22.415], [-5.032, -6.449, 22.441], [-3.625, -9.105, 22.323], [-10.928, -11.76, 22.352], [-6.501, -9.139, 22.317], [-5.027, -11.78, 22.371], [-7.986, -1.273, 22.494], [-7.967, -11.756, 22.376], [-2.15, -1.271, 22.342], [-9.39, -3.916, 22.459], [-5.089, -1.322, 22.272], [-3.56, -3.87, 22.453], [-6.497, -3.948, 22.428]]}, "structure_relaxed_in_r2scan": {"lattice_angstrom": [[-8.716, 0.0, 0.0], [-4.358, -13.075, 0.0], [3.238, -2.874, 39.447]], "species": ["Ti", "Ti", "Ti", "Ti", "Ti", "Ti", "Ti", "Ti", "Ti", "Ti", "Ti", "Ti", "Ti", "Ti", "Ti", "Ga", "Ti", "Ti", "Sb", "Sb", "Sb", "Sb", "Al", "Ti", "Ti", "Sb", "Sb", "Ti", "Ti", "Ti", "Al", "Al", "Al", "Al", "Al", "Sb", "Sb", "Sb", "Sb", "Sb", "Sb", "Ga", "Ga", "Ga", "Ga", "Ga", "Ga", "Sb", "Sb", "Sb", "Sb", "Sb", "Sb", "Al", "Al", "Al", "Al", "Al", "Al", "Sb", "Sb", "Sb", "Sb", "Sb", "Sb", "Ga", "Ga", "Ga", "Ga", "Ga", "Ga", "Sb", "Sb", "Sb", "Sb", "Sb", "Sb", "Al", "Al", "Al", "Al", "Al", "Al", "Sb", "Sb", "Sb", "Sb", "Sb", "Sb", "Ga", "Ga", "Ga", "Ga", "Ga", "Ga", "Sb", "Sb", "Sb", "Sb", "Sb", "Sb", "Al", "Al", "Al", "Al", "Al", "Al", "Sb", "Sb", "Sb", "Sb", "Sb", "Sb", "Ga", "Ga", "Ga", "Ga", "Ga", "Ga", "Sb", "Ti", "Ti", "Sb", "Ti", "Ti", "Ti", "Ti", "Sb", "Sb", "Ti", "Ti", "Sb", "Ti", "Ti", "Sb", "Ti", "Ti", "Ti", "Ti", "Ti", "Ti", "Ti", "Ti", "Ti", "Ti", "Ti", "Ti", "Ti", "Ti", "Ti", "Ti", "Ti", "Ti", "Ti", "Ti", "Ti", "Ti", "Ti", "Ti", "Ti", "Ti", "Ti", "Ti", "Ti", "Ti", "Ti", "Ti", "Ti", "Ti", "Ti", "Ti", "Ti", "Ti", "Ti", "Ti", "Ti", "Ti", "Ti", "Ti", "Ti", "Ti", "Ti", "Ti", "Ti", "Ti", "Ti", "Ti", "Ti", "Ti", "Ti", "Ti", "Ti", "Ti", "Ti", "Ti"], "cartesian_positions_angstrom": [[-3.982, -9.957, -15.013], [-8.484, -7.301, -15.042], [-6.845, -4.462, -15.041], [-9.629, -4.647, -15.002], [-11.222, -12.248, -14.973], [-9.636, -9.957, -14.873], [-5.196, -7.276, -14.945], [-5.301, -12.431, -14.896], [-2.454, -6.95, -15.011], [-8.407, -12.498, -14.834], [-5.345, -2.009, -14.774], [-8.204, -1.817, -14.803], [-2.483, -1.947, -14.791], [-3.995, -4.595, -14.744], [-6.81, -9.789, -14.719], [-8.284, -3.756, -12.858], [-11.144, -8.718, -12.818], [-6.872, -6.275, -12.956], [-5.098, -8.828, -12.613], [-6.414, -0.48, -12.548], [-8.435, -8.64, -12.544], [-6.781, -12.151, -12.5], [-0.78, -1.257, -12.522], [-9.78, -6.226, -12.669], [-3.955, -11.436, -12.528], [-2.391, -3.921, -12.416], [-5.584, -3.874, -12.406], [-9.329, -11.204, -12.282], [-3.827, -1.607, -12.236], [-4.087, -6.289, -12.172], [-6.699, -10.075, -10.492], [-11.137, -10.106, -10.469], [-10.892, -7.477, -10.45], [-6.455, -7.429, -10.467], [-1.99, -2.022, -10.214], [-8.686, -6.468, -9.286], [-4.513, -2.081, -9.357], [-8.256, -2.21, -9.321], [-8.91, -10.93, -9.192], [-4.532, -11.039, -9.179], [-4.3, -6.521, -9.146], [-8.732, -8.669, -7.706], [-8.718, -4.268, -7.696], [-4.354, -8.794, -7.672], [-4.355, -4.229, -7.718], [-4.362, -0.048, -7.673], [0.01, -0.174, -7.67], [-10.896, -8.716, -6.152], [-2.179, -4.358, -6.152], [-6.537, -8.716, -6.152], [-6.537, -4.358, -6.152], [-6.537, 0.0, -6.152], [-2.179, 0.0, -6.152], [-10.896, -10.896, -4.608], [-2.179, -6.537, -4.608], [-6.537, -10.896, -4.608], [-6.537, -6.537, -4.608], [-6.537, -2.179, -4.608], [-2.179, -2.179, -4.608], [-8.716, -10.896, -3.064], [-8.716, -6.537, -3.064], [-4.358, -10.896, -3.064], [-4.358, -6.537, -3.064], [-4.358, -2.179, -3.064], [-8.716, -2.179, -3.064], [-8.716, -8.716, -1.532], [-8.716, -4.358, -1.532], [-4.358, -8.716, -1.532], [-4.358, -4.358, -1.532], [-4.358, 0.0, -1.532], [0.0, 0.0, -1.532], [-10.896, -8.716, 0.0], [-2.179, -4.358, 0.0], [-6.537, -8.716, 0.0], [-6.537, -4.358, 0.0], [-6.537, 0.0, 0.0], [-2.179, 0.0, 0.0], [-10.896, -10.896, 1.544], [-2.179, -6.537, 1.544], [-6.537, -10.896, 1.544], [-6.537, -6.537, 1.544], [-6.537, -2.179, 1.544], [-2.179, -2.179, 1.544], [-8.716, -10.896, 3.088], [-8.716, -6.537, 3.088], [-4.358, -10.896, 3.088], [-4.358, -6.537, 3.088], [-4.358, -2.179, 3.088], [-8.716, -2.179, 3.088], [-8.716, -8.716, 4.62], [-8.716, -4.358, 4.62], [-4.358, -8.716, 4.62], [-4.358, -4.358, 4.62], [-4.358, 0.0, 4.62], [0.0, 0.0, 4.62], [-10.896, -8.716, 6.152], [-2.179, -4.358, 6.152], [-6.537, -8.716, 6.152], [-6.537, -4.358, 6.152], [-6.537, 0.0, 6.152], [-2.179, 0.0, 6.152], [-10.819, -10.912, 7.803], [-2.144, -6.548, 7.808], [-6.525, -10.904, 7.737], [-6.523, -6.538, 7.735], [-6.597, -2.146, 7.548], [-2.278, -2.198, 7.638], [-8.734, -2.176, 9.019], [-4.53, -2.112, 9.114], [-8.633, -6.554, 9.347], [-8.619, -10.916, 9.4], [-4.392, -6.564, 9.415], [-4.358, -10.996, 9.4], [-1.009, -0.304, 10.58], [-8.248, -4.246, 10.75], [-7.801, -8.699, 10.829], [-5.02, -8.863, 10.907], [-4.876, -4.125, 10.848], [-3.725, -0.125, 10.802], [-2.206, -3.274, 11.276], [-4.922, -6.414, 12.434], [-4.746, -11.476, 12.501], [-10.716, -11.413, 12.988], [-6.542, -3.818, 12.974], [-2.233, -1.006, 12.953], [-6.339, -8.839, 13.076], [-5.275, -1.095, 12.994], [-8.131, -1.455, 13.005], [-2.202, -6.573, 12.99], [-3.524, -9.074, 13.412], [-9.232, -9.071, 13.308], [-7.508, -6.334, 13.414], [-9.409, -4.154, 13.337], [-3.712, -4.074, 13.389], [-7.32, -11.356, 13.379], [-12.238, -12.621, 15.212], [-5.166, -10.201, 15.36], [-9.306, -12.623, 15.268], [-5.382, -4.955, 15.331], [-9.513, -7.379, 15.422], [-6.451, -2.206, 15.378], [-3.64, -2.095, 15.277], [-3.742, -7.19, 15.346], [-0.832, -2.241, 15.427], [-10.71, -9.976, 15.606], [-2.123, -4.85, 15.617], [-6.438, -12.822, 15.61], [-6.455, -7.676, 15.674], [-8.039, -4.664, 15.627], [-7.984, -9.939, 15.655], [-8.027, -6.443, 17.695], [-10.884, -6.643, 17.757], [-9.288, -8.987, 17.849], [-4.975, -6.422, 17.715], [-3.705, -9.006, 17.589], [-10.817, -11.837, 17.637], [-6.425, -9.312, 17.886], [-4.906, -11.75, 17.653], [-8.03, -1.256, 17.556], [-8.024, -11.72, 17.686], [-2.176, -1.451, 17.759], [-9.405, -3.824, 17.874], [-5.002, -1.203, 17.671], [-3.746, -3.849, 17.57], [-6.525, -3.876, 17.766], [-7.955, -4.881, 20.093], [-2.233, -4.791, 19.951], [-9.356, -7.367, 20.065], [-5.016, -4.767, 20.014], [-3.634, -7.566, 20.04], [-10.902, -10.03, 19.901], [-6.548, -7.359, 19.924], [-4.928, -10.155, 20.021], [-12.288, -12.768, 20.006], [-7.975, -10.169, 20.078], [-6.527, -12.641, 19.925], [-9.342, -2.169, 20.057], [-9.342, -12.66, 20.008], [-3.611, -2.314, 19.969], [-6.57, -2.193, 19.935], [-7.953, -6.55, 22.42], [-10.798, -6.442, 22.293], [-9.446, -9.06, 22.262], [-5.085, -6.419, 22.256], [-3.559, -9.216, 22.326], [-10.873, -11.731, 22.24], [-6.439, -9.042, 22.12], [-5.044, -11.873, 22.268], [-7.932, -1.275, 22.453], [-7.887, -11.757, 22.382], [-2.178, -1.25, 22.23], [-9.425, -3.906, 22.339], [-5.092, -1.36, 22.183], [-3.534, -3.898, 22.388], [-6.492, -3.876, 22.3]]}}, {"contact_face": "(10-10)", "contact_strains_percent": [-1.0, -6.1], "area_angstrom2": 76.0, "formula": "Al16Ga16Sb36Ti64", "electron_barrier_eV": 0.32, "hole_barrier_eV": 0.53, "interface_energy_J_per_m2": -0.14, "rough_electron_barriers_at_the_semiconductors_upper_and_lower_faces_from_the_field_in_its_middle_eV": [0.41, 0.23], "k_mesh": [4, 4, 1], "largest_force_eV_per_angstrom": 0.099, "relaxation_settled": true, "thickest_mixed_layer_angstrom": 2.4, "contact_atoms": 64, "contact_atoms_over_3.6_angstrom_from_the_semiconductors": 33, "structure_from_the_learned_potential": {"lattice_angstrom": [[8.716, 0.0, 0.0], [0.0, 8.716, 0.0], [-2.995, -0.338, 39.546]], "species": ["Ti", "Ti", "Ti", "Ti", "Ti", "Ti", "Ti", "Ti", "Ti", "Ti", "Ti", "Ti", "Ti", "Ti", "Ti", "Ti", "Ti", "Ti", "Sb", "Sb", "Sb", "Sb", "Ti", "Ti", "Al", "Al", "Al", "Al", "Sb", "Sb", "Sb", "Sb", "Ga", "Ga", "Ga", "Ga", "Sb", "Sb", "Sb", "Sb", "Al", "Al", "Al", "Al", "Sb", "Sb", "Sb", "Sb", "Ga", "Ga", "Ga", "Ga", "Sb", "Sb", "Sb", "Sb", "Al", "Al", "Al", "Al", "Sb", "Sb", "Sb", "Sb", "Ga", "Ga", "Ga", "Ga", "Sb", "Sb", "Sb", "Sb", "Al", "Al", "Al", "Al", "Sb", "Sb", "Sb", "Sb", "Ga", "Ga", "Ga", "Ga", "Ti", "Ti", "Ti", "Ti", "Sb", "Sb", "Sb", "Ti", "Ti", "Ti", "Ti", "Sb", "Ti", "Ti", "Ti", "Ti", "Ti", "Ti", "Ti", "Ti", "Ti", "Ti", "Ti", "Ti", "Ti", "Ti", "Ti", "Ti", "Ti", "Ti", "Ti", "Ti", "Ti", "Ti", "Ti", "Ti", "Ti", "Ti", "Ti", "Ti", "Ti", "Ti", "Ti", "Ti", "Ti", "Ti", "Ti", "Ti"], "cartesian_positions_angstrom": [[1.847, 2.231, -16.484], [1.895, 6.578, -16.476], [4.776, 6.3, -16.345], [4.8, 2.441, -16.375], [7.763, 1.777, -16.164], [7.743, 6.922, -16.214], [7.603, 4.35, -15.348], [4.82, 8.726, -15.32], [1.684, 8.752, -15.258], [1.97, 4.39, -15.215], [4.718, 4.36, -14.338], [6.207, 2.114, -13.982], [6.202, 6.603, -13.987], [7.803, 8.706, -13.94], [3.296, 1.881, -13.794], [3.289, 6.852, -13.786], [0.391, 6.168, -13.762], [0.399, 2.549, -13.755], [7.105, 4.36, -12.476], [1.463, 8.72, -12.491], [5.044, 0.005, -12.407], [2.515, 4.365, -12.421], [4.852, 2.843, -11.642], [4.85, 5.882, -11.641], [7.417, 7.268, -11.584], [7.414, 1.439, -11.583], [2.324, 2.033, -10.807], [2.327, 6.694, -10.8], [0.072, 2.145, -9.341], [0.076, 6.578, -9.337], [4.524, 2.164, -9.105], [4.529, 6.552, -9.102], [0.026, 0.004, -7.732], [-0.019, 4.36, -7.784], [4.35, 0.0, -7.622], [4.338, 4.358, -7.632], [6.537, 8.716, -6.152], [6.537, 4.358, -6.152], [2.179, 0.0, -6.152], [2.179, 4.358, -6.152], [6.537, 6.537, -4.608], [6.537, 2.179, -4.608], [2.179, 6.537, -4.608], [2.179, 2.179, -4.608], [8.716, 6.537, -3.064], [0.0, 2.179, -3.064], [4.358, 6.537, -3.064], [4.358, 2.179, -3.064], [0.0, 0.0, -1.532], [0.0, 4.358, -1.532], [4.358, 0.0, -1.532], [4.358, 4.358, -1.532], [6.537, 8.716, 0.0], [6.537, 4.358, 0.0], [2.179, 0.0, 0.0], [2.179, 4.358, 0.0], [6.537, 6.537, 1.544], [6.537, 2.179, 1.544], [2.179, 6.537, 1.544], [2.179, 2.179, 1.544], [8.716, 6.537, 3.088], [0.0, 2.179, 3.088], [4.358, 6.537, 3.088], [4.358, 2.179, 3.088], [0.0, 0.0, 4.62], [0.0, 4.358, 4.62], [4.358, 0.0, 4.62], [4.358, 4.358, 4.62], [6.537, 8.716, 6.152], [6.537, 4.358, 6.152], [2.179, 0.0, 6.152], [2.179, 4.358, 6.152], [6.386, 6.56, 7.694], [6.517, 2.156, 7.703], [2.219, 6.518, 7.684], [2.305, 2.207, 7.684], [8.658, 6.377, 9.045], [0.071, 2.011, 9.08], [4.427, 2.197, 9.374], [4.264, 6.576, 9.41], [0.394, 8.43, 10.657], [3.118, 8.683, 10.888], [5.65, 4.302, 10.834], [8.408, 3.981, 10.805], [7.492, 6.215, 11.613], [1.268, 1.813, 11.841], [4.211, 2.176, 12.168], [4.146, 6.119, 12.179], [1.385, 6.489, 12.578], [7.04, 2.092, 12.58], [6.004, 7.784, 13.279], [0.005, 8.74, 13.468], [3.269, 8.484, 13.596], [0.382, 4.029, 13.463], [6.14, 4.468, 13.601], [3.336, 4.083, 14.027], [8.075, 6.307, 14.717], [2.036, 1.742, 14.767], [5.094, 1.667, 14.802], [4.844, 6.273, 15.307], [2.083, 6.503, 15.288], [7.935, 2.143, 15.286], [6.65, 8.337, 16.1], [0.636, 8.622, 16.224], [7.074, 4.475, 16.244], [1.317, 4.004, 16.27], [3.624, 8.552, 16.48], [4.453, 3.913, 16.578], [6.057, 1.827, 17.65], [6.027, 6.352, 17.935], [3.127, 2.023, 17.902], [3.23, 6.124, 17.862], [0.314, 1.942, 17.901], [0.23, 6.261, 17.622], [4.71, 4.014, 19.227], [4.6, 8.502, 19.071], [1.702, 4.119, 19.052], [1.788, 8.392, 18.905], [7.536, 4.061, 18.858], [7.603, 8.446, 18.98], [4.71, 1.892, 20.71], [4.683, 6.261, 20.556], [1.806, 1.867, 20.445], [1.767, 6.284, 20.509], [7.551, 1.942, 20.352], [7.643, 6.204, 20.348], [3.227, 4.081, 21.724], [3.208, 8.419, 21.786], [0.294, 4.04, 21.736], [0.305, 8.454, 21.741], [6.193, 4.102, 21.758], [6.207, 8.387, 21.696]]}, "structure_relaxed_in_r2scan": {"lattice_angstrom": [[8.716, 0.0, 0.0], [0.0, 8.716, 0.0], [-2.534, -0.169, 39.516]], "species": ["Ti", "Ti", "Ti", "Ti", "Ti", "Ti", "Ti", "Ti", "Ti", "Ti", "Ti", "Ti", "Ti", "Ti", "Ti", "Ti", "Ti", "Ti", "Sb", "Sb", "Sb", "Sb", "Ti", "Ti", "Al", "Al", "Al", "Al", "Sb", "Sb", "Sb", "Sb", "Ga", "Ga", "Ga", "Ga", "Sb", "Sb", "Sb", "Sb", "Al", "Al", "Al", "Al", "Sb", "Sb", "Sb", "Sb", "Ga", "Ga", "Ga", "Ga", "Sb", "Sb", "Sb", "Sb", "Al", "Al", "Al", "Al", "Sb", "Sb", "Sb", "Sb", "Ga", "Ga", "Ga", "Ga", "Sb", "Sb", "Sb", "Sb", "Al", "Al", "Al", "Al", "Sb", "Sb", "Sb", "Sb", "Ga", "Ga", "Ga", "Ga", "Ti", "Ti", "Ti", "Ti", "Sb", "Sb", "Sb", "Ti", "Ti", "Ti", "Ti", "Sb", "Ti", "Ti", "Ti", "Ti", "Ti", "Ti", "Ti", "Ti", "Ti", "Ti", "Ti", "Ti", "Ti", "Ti", "Ti", "Ti", "Ti", "Ti", "Ti", "Ti", "Ti", "Ti", "Ti", "Ti", "Ti", "Ti", "Ti", "Ti", "Ti", "Ti", "Ti", "Ti", "Ti", "Ti", "Ti", "Ti"], "cartesian_positions_angstrom": [[1.291, 2.157, -16.532], [1.29, 6.484, -16.488], [4.284, 6.28, -16.443], [4.274, 2.423, -16.394], [7.24, 1.631, -16.04], [7.257, 7.038, -16.042], [7.046, 4.345, -15.411], [4.236, 8.706, -15.346], [0.735, 8.697, -15.232], [1.336, 4.308, -15.18], [4.109, 4.368, -14.456], [5.59, 2.067, -13.951], [5.599, 6.638, -13.935], [7.063, 8.712, -13.473], [2.68, 1.851, -13.876], [2.68, 6.853, -13.859], [-0.207, 6.176, -13.694], [-0.226, 2.508, -13.692], [6.503, 4.351, -12.554], [0.857, 8.708, -12.464], [4.329, -0.006, -12.462], [1.977, 4.347, -12.462], [4.296, 2.82, -11.762], [4.293, 5.873, -11.75], [6.801, 7.269, -11.223], [6.804, 1.432, -11.217], [2.007, 1.928, -10.837], [2.007, 6.775, -10.835], [-0.111, 2.17, -9.272], [-0.112, 6.541, -9.274], [4.47, 2.14, -9.209], [4.472, 6.585, -9.206], [-0.003, -0.002, -7.72], [-0.02, 4.357, -7.725], [4.364, 0.005, -7.645], [4.373, 4.36, -7.689], [6.537, 8.716, -6.152], [6.537, 4.358, -6.152], [2.179, 0.0, -6.152], [2.179, 4.358, -6.152], [6.537, 6.537, -4.608], [6.537, 2.179, -4.608], [2.179, 6.537, -4.608], [2.179, 2.179, -4.608], [8.716, 6.537, -3.064], [0.0, 2.179, -3.064], [4.358, 6.537, -3.064], [4.358, 2.179, -3.064], [0.0, 0.0, -1.532], [0.0, 4.358, -1.532], [4.358, 0.0, -1.532], [4.358, 4.358, -1.532], [6.537, 8.716, 0.0], [6.537, 4.358, 0.0], [2.179, 0.0, 0.0], [2.179, 4.358, 0.0], [6.537, 6.537, 1.544], [6.537, 2.179, 1.544], [2.179, 6.537, 1.544], [2.179, 2.179, 1.544], [8.716, 6.537, 3.088], [0.0, 2.179, 3.088], [4.358, 6.537, 3.088], [4.358, 2.179, 3.088], [0.0, 0.0, 4.62], [0.0, 4.358, 4.62], [4.358, 0.0, 4.62], [4.358, 4.358, 4.62], [6.537, 8.716, 6.152], [6.537, 4.358, 6.152], [2.179, 0.0, 6.152], [2.179, 4.358, 6.152], [6.4, 6.565, 7.705], [6.502, 2.159, 7.715], [2.238, 6.512, 7.706], [2.312, 2.209, 7.714], [8.671, 6.408, 9.058], [0.049, 2.115, 9.11], [4.429, 2.177, 9.409], [4.294, 6.615, 9.419], [0.345, 8.496, 10.607], [3.014, 8.683, 10.947], [5.534, 4.358, 10.84], [8.316, 4.074, 10.846], [7.422, 6.358, 11.605], [1.101, 1.88, 11.878], [4.166, 2.15, 12.22], [4.068, 6.166, 12.237], [1.313, 6.458, 12.554], [6.971, 2.126, 12.526], [5.857, 8.016, 13.152], [-0.067, 8.701, 13.352], [3.155, 8.509, 13.652], [0.238, 4.065, 13.535], [5.973, 4.426, 13.586], [3.198, 4.096, 14.001], [7.859, 6.424, 14.579], [1.853, 1.776, 14.696], [4.934, 1.735, 14.838], [4.72, 6.423, 15.177], [1.971, 6.433, 15.282], [7.808, 2.055, 15.258], [6.433, 8.439, 16.019], [0.507, 8.57, 16.203], [7.08, 4.51, 16.107], [1.227, 3.938, 16.239], [3.414, 8.592, 16.484], [4.372, 4.062, 16.57], [5.916, 1.901, 17.662], [5.992, 6.428, 17.769], [3.115, 2.089, 17.974], [3.142, 6.228, 17.881], [0.294, 1.963, 17.853], [0.163, 6.291, 17.667], [4.676, 4.175, 19.166], [4.582, 8.5, 18.989], [1.642, 4.177, 18.911], [1.699, 8.468, 18.917], [7.486, 4.11, 18.728], [7.576, 8.526, 18.836], [4.576, 1.964, 20.718], [4.531, 6.336, 20.749], [1.61, 1.944, 20.487], [1.6, 6.322, 20.437], [7.446, 2.008, 20.333], [7.442, 6.296, 20.318], [3.065, 4.151, 21.595], [3.039, 8.485, 21.684], [0.18, 4.151, 21.708], [0.187, 8.483, 21.772], [6.125, 4.161, 21.643], [6.094, 8.514, 21.594]]}}, {"contact_face": "(0001)", "contact_strains_percent": [2.4, -6.7], "area_angstrom2": 114.0, "formula": "Al24Ga24Sb54Ti108", "electron_barrier_eV": 0.35, "hole_barrier_eV": 0.5, "interface_energy_J_per_m2": 0.1, "rough_electron_barriers_at_the_semiconductors_upper_and_lower_faces_from_the_field_in_its_middle_eV": [0.45, 0.25], "depth_of_the_deepest_atom_whose_bonding_differs_from_the_bulks_angstrom": 4.6, "k_mesh": [4, 2, 1], "largest_force_eV_per_angstrom": 0.081, "relaxation_settled": true, "thickest_mixed_layer_angstrom": 2.7, "contact_atoms": 108, "contact_atoms_over_3.6_angstrom_from_the_semiconductors": 54, "structure_from_the_learned_potential": {"lattice_angstrom": [[4.358, 8.716, 0.0], [-8.716, 8.716, 0.0], [1.363, -4.487, 40.814]], "species": ["Ti", "Ti", "Ti", "Ti", "Ti", "Ti", "Ti", "Ti", "Ti", "Ti", "Ti", "Ti", "Ti", "Ti", "Ti", "Ti", "Ti", "Ti", "Ti", "Ti", "Sb", "Sb", "Ti", "Ti", "Ti", "Ti", "Sb", "Sb", "Ti", "Ti", "Ti", "Ti", "Sb", "Sb", "Al", "Ti", "Ti", "Ti", "Al", "Al", "Al", "Al", "Al", "Sb", "Sb", "Sb", "Sb", "Sb", "Sb", "Ga", "Ga", "Ga", "Ga", "Ga", "Ga", "Sb", "Sb", "Sb", "Sb", "Sb", "Sb", "Al", "Al", "Al", "Al", "Al", "Al", "Sb", "Sb", "Sb", "Sb", "Sb", "Sb", "Ga", "Ga", "Ga", "Ga", "Ga", "Ga", "Sb", "Sb", "Sb", "Sb", "Sb", "Sb", "Al", "Al", "Al", "Al", "Al", "Al", "Sb", "Sb", "Sb", "Sb", "Sb", "Sb", "Ga", "Ga", "Ga", "Ga", "Ga", "Ga", "Sb", "Sb", "Sb", "Sb", "Sb", "Sb", "Al", "Al", "Al", "Al", "Al", "Al", "Sb", "Sb", "Sb", "Sb", "Sb", "Sb", "Ga", "Ga", "Ga", "Ga", "Ga", "Ti", "Sb", "Ti", "Ga", "Ti", "Ti", "Sb", "Ti", "Ti", "Ti", "Ti", "Ti", "Sb", "Ti", "Sb", "Ti", "Sb", "Ti", "Sb", "Ti", "Ti", "Ti", "Ti", "Ti", "Ti", "Ti", "Ti", "Ti", "Ti", "Ti", "Ti", "Ti", "Ti", "Ti", "Ti", "Ti", "Ti", "Ti", "Ti", "Ti", "Ti", "Ti", "Ti", "Ti", "Ti", "Ti", "Ti", "Ti", "Ti", "Ti", "Ti", "Ti", "Ti", "Ti", "Ti", "Ti", "Ti", "Ti", "Ti", "Ti", "Ti", "Ti", "Ti", "Ti", "Ti", "Ti", "Ti", "Ti", "Ti", "Ti", "Ti", "Ti", "Ti", "Ti", "Ti", "Ti", "Ti", "Ti", "Ti", "Ti", "Ti", "Ti", "Ti", "Ti"], "cartesian_positions_angstrom": [[-3.014, 4.119, -16.097], [-6.448, 8.218, -16.075], [-3.822, 12.423, -16.047], [-4.209, 15.37, -15.935], [-3.344, 6.933, -15.958], [-6.685, 10.876, -15.932], [-1.529, 14.245, -15.993], [2.271, 4.865, -15.816], [-1.475, 8.845, -15.747], [-4.166, 9.632, -15.212], [-0.611, 6.186, -15.83], [-0.325, 3.586, -15.723], [-0.529, 0.855, -15.656], [1.847, 7.592, -15.674], [0.994, 10.214, -15.116], [-1.236, 11.581, -15.957], [-0.076, 12.976, -13.785], [-2.948, 13.991, -13.648], [-7.583, 8.118, -13.568], [0.901, 5.009, -13.56], [-4.908, 7.135, -13.643], [-5.289, 11.909, -13.58], [0.72, 2.148, -13.427], [-2.588, 11.176, -13.5], [-2.062, 3.059, -13.398], [-2.115, 5.852, -13.422], [0.072, 7.838, -13.444], [-5.409, 15.111, -13.203], [-2.551, 8.601, -13.119], [2.715, 9.073, -13.076], [0.022, 10.474, -12.301], [-5.252, 9.581, -12.089], [-0.566, 4.425, -11.438], [-1.632, 12.825, -11.482], [-8.047, 9.322, -11.263], [-3.289, 4.426, -11.153], [-4.277, 13.058, -11.158], [-6.803, 11.764, -11.08], [-6.827, 6.894, -11.082], [-2.528, 10.079, -10.917], [2.461, 10.567, -10.847], [-2.264, 7.175, -10.832], [2.078, 7.619, -10.769], [-0.09, 10.811, -9.365], [-4.699, 10.805, -9.379], [-4.555, 6.584, -9.404], [-4.543, 15.278, -9.3], [-0.05, 6.782, -9.237], [0.04, 2.155, -9.005], [-4.386, 4.375, -7.788], [-4.366, 8.669, -7.705], [-4.37, 13.048, -7.749], [0.02, -0.05, -7.608], [0.013, 4.538, -7.68], [0.029, 8.803, -7.619], [-2.179, 13.075, -6.152], [-6.537, 8.716, -6.152], [2.179, 4.358, -6.152], [2.179, 8.716, -6.152], [-2.179, 4.358, -6.152], [-2.179, 8.716, -6.152], [-2.179, 10.896, -4.608], [-6.537, 6.537, -4.608], [-6.537, 10.896, -4.608], [2.179, 6.537, -4.608], [-2.179, 2.179, -4.608], [-2.179, 6.537, -4.608], [0.0, 10.896, -3.064], [-4.358, 6.537, -3.064], [-4.358, 10.896, -3.064], [-4.358, 15.254, -3.064], [0.0, 2.179, -3.064], [0.0, 6.537, -3.064], [-4.358, 4.358, -1.532], [-4.358, 8.716, -1.532], [-4.358, 13.075, -1.532], [0.0, 0.0, -1.532], [0.0, 4.358, -1.532], [0.0, 8.716, -1.532], [-2.179, 13.075, 0.0], [-6.537, 8.716, 0.0], [2.179, 4.358, 0.0], [2.179, 8.716, 0.0], [-2.179, 4.358, 0.0], [-2.179, 8.716, 0.0], [-2.179, 10.896, 1.544], [-6.537, 6.537, 1.544], [-6.537, 10.896, 1.544], [2.179, 6.537, 1.544], [-2.179, 2.179, 1.544], [-2.179, 6.537, 1.544], [0.0, 10.896, 3.088], [-4.358, 6.537, 3.088], [-4.358, 10.896, 3.088], [-4.358, 15.254, 3.088], [0.0, 2.179, 3.088], [0.0, 6.537, 3.088], [-4.358, 4.358, 4.62], [-4.358, 8.716, 4.62], [-4.358, 13.075, 4.62], [0.0, 0.0, 4.62], [0.0, 4.358, 4.62], [0.0, 8.716, 4.62], [-2.179, 13.075, 6.152], [-6.537, 8.716, 6.152], [2.179, 4.358, 6.152], [2.179, 8.716, 6.152], [-2.179, 4.358, 6.152], [-2.179, 8.716, 6.152], [-2.232, 10.911, 7.687], [-6.715, 6.509, 7.674], [-6.543, 10.904, 7.743], [2.283, 6.543, 7.636], [-2.105, 2.193, 7.722], [-1.989, 6.526, 7.643], [-4.342, 6.345, 8.901], [-0.01, 10.821, 9.117], [0.181, 6.54, 9.189], [-4.386, 11.076, 9.342], [0.011, 2.18, 9.425], [-4.468, 15.443, 9.524], [-5.0, 8.674, 10.311], [-0.576, 12.885, 10.618], [0.636, 4.459, 10.762], [-5.461, 13.157, 10.792], [0.223, 8.734, 10.785], [-6.328, 6.405, 10.764], [-2.432, 7.759, 11.076], [-7.619, 8.778, 11.172], [2.84, 9.121, 11.241], [-0.506, 2.693, 12.597], [-4.366, 14.89, 12.576], [-3.018, 3.981, 12.894], [-4.065, 9.207, 12.95], [-1.559, 13.429, 12.991], [-4.114, 12.134, 13.044], [1.901, 4.554, 13.118], [1.146, 9.948, 13.15], [-1.634, 10.767, 13.086], [-0.729, 5.518, 13.066], [-6.564, 10.589, 13.117], [-1.119, 8.196, 13.386], [1.672, 7.224, 13.211], [-3.688, 6.611, 13.28], [-6.415, 7.337, 13.44], [4.147, 8.841, 13.564], [-1.984, 2.647, 15.289], [-0.387, 12.432, 15.327], [-3.204, 13.669, 15.289], [2.907, 5.975, 15.476], [-2.318, 5.44, 15.46], [-5.463, 9.19, 15.469], [0.111, 6.932, 15.552], [0.29, 4.317, 15.529], [-2.768, 8.089, 15.577], [-5.602, 11.957, 15.516], [-2.993, 10.909, 15.549], [-0.275, 9.779, 15.63], [2.396, 8.72, 15.629], [0.625, 1.7, 15.598], [-5.038, 6.428, 15.727], [-3.564, 16.339, 15.833], [-4.425, 14.802, 17.913], [-6.572, 10.48, 17.856], [4.013, 8.898, 17.989], [1.815, 4.488, 17.925], [-0.626, 2.877, 17.855], [1.311, 9.966, 17.911], [1.627, 7.198, 17.844], [-0.892, 5.546, 17.936], [-3.371, 3.936, 17.753], [-1.137, 8.292, 17.869], [-3.54, 6.627, 17.986], [-1.726, 13.703, 17.812], [-1.431, 11.057, 17.859], [-3.886, 9.392, 17.839], [-6.271, 7.769, 17.953], [-4.166, 12.145, 17.889], [2.828, 5.919, 20.306], [0.639, 1.648, 20.253], [2.511, 8.668, 20.283], [0.389, 4.415, 20.387], [-2.106, 2.717, 20.225], [-0.214, 9.771, 20.19], [0.039, 7.039, 20.123], [-2.37, 5.388, 20.332], [-0.44, 12.529, 20.222], [-2.69, 8.129, 20.246], [-5.141, 6.488, 20.257], [-3.191, 13.585, 20.189], [-2.962, 10.877, 20.234], [-5.394, 9.242, 20.266], [-3.478, 16.281, 20.326], [-5.686, 11.974, 20.298], [-4.585, 14.994, 22.826], [-6.47, 10.526, 22.678], [4.167, 8.956, 22.546], [1.864, 4.534, 23.001], [-0.52, 2.885, 22.572], [1.356, 9.912, 22.544], [1.466, 7.094, 22.445], [-1.099, 5.637, 22.816], [-3.271, 3.935, 22.76], [-1.046, 8.282, 22.469], [-3.738, 6.577, 22.661], [-1.837, 13.782, 22.573], [-1.39, 10.987, 22.491], [-3.81, 9.388, 22.593], [-6.306, 7.786, 22.636], [-4.117, 12.183, 22.671]]}, "structure_relaxed_in_r2scan": {"lattice_angstrom": [[4.358, 8.716, 0.0], [-8.716, 8.716, 0.0], [1.358, -4.521, 40.766]], "species": ["Ti", "Ti", "Ti", "Ti", "Ti", "Ti", "Ti", "Ti", "Ti", "Ti", "Ti", "Ti", "Ti", "Ti", "Ti", "Ti", "Ti", "Ti", "Ti", "Ti", "Sb", "Sb", "Ti", "Ti", "Ti", "Ti", "Sb", "Sb", "Ti", "Ti", "Ti", "Ti", "Sb", "Sb", "Al", "Ti", "Ti", "Ti", "Al", "Al", "Al", "Al", "Al", "Sb", "Sb", "Sb", "Sb", "Sb", "Sb", "Ga", "Ga", "Ga", "Ga", "Ga", "Ga", "Sb", "Sb", "Sb", "Sb", "Sb", "Sb", "Al", "Al", "Al", "Al", "Al", "Al", "Sb", "Sb", "Sb", "Sb", "Sb", "Sb", "Ga", "Ga", "Ga", "Ga", "Ga", "Ga", "Sb", "Sb", "Sb", "Sb", "Sb", "Sb", "Al", "Al", "Al", "Al", "Al", "Al", "Sb", "Sb", "Sb", "Sb", "Sb", "Sb", "Ga", "Ga", "Ga", "Ga", "Ga", "Ga", "Sb", "Sb", "Sb", "Sb", "Sb", "Sb", "Al", "Al", "Al", "Al", "Al", "Al", "Sb", "Sb", "Sb", "Sb", "Sb", "Sb", "Ga", "Ga", "Ga", "Ga", "Ga", "Ti", "Sb", "Ti", "Ga", "Ti", "Ti", "Sb", "Ti", "Ti", "Ti", "Ti", "Ti", "Sb", "Ti", "Sb", "Ti", "Sb", "Ti", "Sb", "Ti", "Ti", "Ti", "Ti", "Ti", "Ti", "Ti", "Ti", "Ti", "Ti", "Ti", "Ti", "Ti", "Ti", "Ti", "Ti", "Ti", "Ti", "Ti", "Ti", "Ti", "Ti", "Ti", "Ti", "Ti", "Ti", "Ti", "Ti", "Ti", "Ti", "Ti", "Ti", "Ti", "Ti", "Ti", "Ti", "Ti", "Ti", "Ti", "Ti", "Ti", "Ti", "Ti", "Ti", "Ti", "Ti", "Ti", "Ti", "Ti", "Ti", "Ti", "Ti", "Ti", "Ti", "Ti", "Ti", "Ti", "Ti", "Ti", "Ti", "Ti", "Ti", "Ti", "Ti", "Ti"], "cartesian_positions_angstrom": [[-2.99, 4.147, -16.048], [-6.469, 8.282, -16.036], [-3.809, 12.494, -16.027], [-4.226, 15.447, -15.833], [-3.37, 6.968, -15.951], [-6.688, 10.96, -15.916], [-1.533, 14.31, -15.978], [2.406, 4.916, -15.718], [-1.519, 8.882, -15.651], [-4.179, 9.635, -15.189], [-0.664, 6.198, -15.885], [-0.293, 3.637, -15.781], [-0.592, 0.895, -15.608], [1.819, 7.613, -15.713], [0.934, 10.254, -15.102], [-1.235, 11.668, -15.956], [-0.05, 12.946, -13.753], [-2.976, 13.984, -13.645], [-7.56, 8.117, -13.525], [0.901, 4.973, -13.621], [-4.913, 7.114, -13.612], [-5.257, 11.918, -13.559], [0.722, 2.151, -13.421], [-2.532, 11.135, -13.483], [-2.046, 2.971, -13.372], [-2.118, 5.832, -13.426], [0.071, 7.808, -13.466], [-5.432, 15.087, -13.16], [-2.566, 8.572, -13.091], [2.74, 9.046, -13.075], [0.025, 10.424, -12.26], [-5.209, 9.575, -12.108], [-0.557, 4.377, -11.481], [-1.586, 12.804, -11.466], [-7.998, 9.355, -11.255], [-3.25, 4.392, -11.115], [-4.239, 13.043, -11.145], [-6.777, 11.858, -11.094], [-6.859, 6.874, -11.1], [-2.547, 10.084, -10.906], [2.434, 10.515, -10.846], [-2.314, 7.117, -10.849], [2.035, 7.607, -10.782], [-0.087, 10.758, -9.333], [-4.731, 10.828, -9.372], [-4.599, 6.585, -9.4], [-4.578, 15.285, -9.3], [-0.085, 6.728, -9.257], [0.03, 2.147, -9.023], [-4.379, 4.361, -7.8], [-4.37, 8.688, -7.715], [-4.369, 13.048, -7.748], [0.016, -0.058, -7.599], [0.011, 4.528, -7.663], [0.021, 8.738, -7.604], [-2.179, 13.075, -6.152], [-6.537, 8.716, -6.152], [2.179, 4.358, -6.152], [2.179, 8.716, -6.152], [-2.179, 4.358, -6.152], [-2.179, 8.716, -6.152], [-2.179, 10.896, -4.608], [-6.537, 6.537, -4.608], [-6.537, 10.896, -4.608], [2.179, 6.537, -4.608], [-2.179, 2.179, -4.608], [-2.179, 6.537, -4.608], [0.0, 10.896, -3.064], [-4.358, 6.537, -3.064], [-4.358, 10.896, -3.064], [-4.358, 15.254, -3.064], [0.0, 2.179, -3.064], [0.0, 6.537, -3.064], [-4.358, 4.358, -1.532], [-4.358, 8.716, -1.532], [-4.358, 13.075, -1.532], [0.0, 0.0, -1.532], [0.0, 4.358, -1.532], [0.0, 8.716, -1.532], [-2.179, 13.075, 0.0], [-6.537, 8.716, 0.0], [2.179, 4.358, 0.0], [2.179, 8.716, 0.0], [-2.179, 4.358, 0.0], [-2.179, 8.716, 0.0], [-2.179, 10.896, 1.544], [-6.537, 6.537, 1.544], [-6.537, 10.896, 1.544], [2.179, 6.537, 1.544], [-2.179, 2.179, 1.544], [-2.179, 6.537, 1.544], [0.0, 10.896, 3.088], [-4.358, 6.537, 3.088], [-4.358, 10.896, 3.088], [-4.358, 15.254, 3.088], [0.0, 2.179, 3.088], [0.0, 6.537, 3.088], [-4.358, 4.358, 4.62], [-4.358, 8.716, 4.62], [-4.358, 13.075, 4.62], [0.0, 0.0, 4.62], [0.0, 4.358, 4.62], [0.0, 8.716, 4.62], [-2.179, 13.075, 6.152], [-6.537, 8.716, 6.152], [2.179, 4.358, 6.152], [2.179, 8.716, 6.152], [-2.179, 4.358, 6.152], [-2.179, 8.716, 6.152], [-2.242, 10.917, 7.694], [-6.7, 6.507, 7.679], [-6.558, 10.897, 7.752], [2.268, 6.546, 7.661], [-2.105, 2.193, 7.735], [-1.98, 6.534, 7.654], [-4.336, 6.346, 8.883], [-0.022, 10.86, 9.129], [0.175, 6.568, 9.24], [-4.392, 11.083, 9.345], [0.013, 2.18, 9.428], [-4.445, 15.417, 9.489], [-5.038, 8.697, 10.348], [-0.506, 12.94, 10.625], [0.59, 4.448, 10.812], [-5.489, 13.153, 10.78], [0.2, 8.802, 10.823], [-6.318, 6.42, 10.791], [-2.441, 7.733, 11.111], [-7.671, 8.721, 11.217], [2.811, 9.167, 11.25], [-0.492, 2.722, 12.813], [-4.324, 14.936, 12.52], [-2.992, 3.995, 12.926], [-4.055, 9.25, 12.937], [-1.53, 13.448, 12.988], [-4.134, 12.182, 13.027], [1.898, 4.543, 13.134], [1.115, 9.972, 13.207], [-1.651, 10.804, 13.058], [-0.717, 5.537, 13.156], [-6.543, 10.582, 13.086], [-1.116, 8.253, 13.401], [1.662, 7.227, 13.206], [-3.694, 6.628, 13.33], [-6.409, 7.346, 13.464], [4.128, 8.815, 13.56], [-1.997, 2.651, 15.389], [-0.34, 12.443, 15.328], [-3.226, 13.661, 15.315], [2.919, 5.987, 15.468], [-2.286, 5.425, 15.52], [-5.413, 9.187, 15.478], [0.12, 6.938, 15.566], [0.252, 4.284, 15.527], [-2.757, 8.082, 15.596], [-5.575, 11.924, 15.501], [-2.984, 10.927, 15.548], [-0.283, 9.787, 15.678], [2.392, 8.711, 15.627], [0.64, 1.693, 15.569], [-5.003, 6.427, 15.754], [-3.558, 16.329, 15.848], [-4.454, 14.77, 17.891], [-6.58, 10.463, 17.831], [4.018, 8.9, 17.972], [1.828, 4.49, 17.866], [-0.585, 2.872, 17.886], [1.349, 9.964, 17.924], [1.652, 7.183, 17.834], [-0.863, 5.52, 17.939], [-3.418, 3.944, 17.782], [-1.126, 8.292, 17.873], [-3.451, 6.626, 18.004], [-1.752, 13.702, 17.794], [-1.449, 11.077, 17.864], [-3.863, 9.385, 17.813], [-6.219, 7.779, 17.911], [-4.166, 12.132, 17.893], [2.878, 5.894, 20.299], [0.634, 1.601, 20.22], [2.485, 8.675, 20.259], [0.421, 4.419, 20.388], [-2.136, 2.713, 20.199], [-0.238, 9.779, 20.179], [0.013, 7.038, 20.104], [-2.333, 5.371, 20.358], [-0.418, 12.543, 20.217], [-2.707, 8.154, 20.256], [-5.128, 6.467, 20.211], [-3.146, 13.592, 20.212], [-2.996, 10.862, 20.222], [-5.383, 9.272, 20.225], [-3.499, 16.253, 20.273], [-5.742, 11.966, 20.262], [-4.594, 14.918, 22.816], [-6.504, 10.513, 22.628], [4.158, 8.91, 22.532], [1.795, 4.55, 23.006], [-0.515, 2.88, 22.519], [1.35, 9.915, 22.548], [1.516, 7.128, 22.406], [-1.05, 5.597, 22.806], [-3.293, 3.937, 22.781], [-1.021, 8.288, 22.453], [-3.727, 6.57, 22.639], [-1.88, 13.831, 22.624], [-1.437, 10.993, 22.491], [-3.844, 9.43, 22.618], [-6.253, 7.818, 22.529], [-4.092, 12.194, 22.669]]}}], "notes_on_the_results": {"notes": ["in cells 1, 2, 3 and 4 the two interfaces together are rich in the semiconductor's anions, as the search could choose among a face's endings and add atoms; a real contact with fewer to draw on could have another barrier", "in 3 of its 4 cells the two crystals have mixed, so the interface isn't abrupt: the barrier there is that of the mixed layer found, and not of the contact's own crystal and face, and the interface energy includes the heat of that reaction, as far as this thin cell and short search let it go", "the search could add or remove atoms at the chemical potentials given, as if from a reservoir, and the interface energy includes what that gained; had the two crystals been their only source, with pure elements left over or the alloy's proportions shifted, the same cells would give 0.07 J/m², or less if those elements reacted in turn", "along (001) this ordered alloy is a stack of pure planes, and the search tried only three of each face's four endings, so which parent compound's layer meets the contact, and a surplus of up to a plane, may come from that limit or from only a slight preference"]}, "run_times": ["structure search with the learned potential PET-MAD, 5 runs (97 to 210 atoms): 341 to 1,680 s each on 16 vCPUs (AMD EPYC, Intel Xeon).", "r²SCAN relaxation in our DFT code, 2 runs (97 to 132 atoms): 162 to 734 s each on 16 vCPUs (AMD EPYC).", "r²SCAN single point in our DFT code (97 atoms): 648 s on 16 vCPUs (AMD EPYC).", "r²SCAN relaxation in our DFT code, 2 runs (195 to 210 atoms): 308 to 348 s each on 60 vCPUs (AMD EPYC, Intel Xeon).", "r²SCAN single point in our DFT code, 2 runs (195 to 210 atoms): 173 to 200 s each on 60 vCPUs (AMD EPYC, Intel Xeon).", "r²SCAN single point in our DFT code (132 atoms): 301 s on 16 vCPUs (AMD EPYC)."]}